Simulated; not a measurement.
{"reaction": "[WO₂F₂(OH)₂]²⁻ + HF ⇌ [WO₂F₃(OH)]²⁻ + H₂O", "what": "Exchange of hydroxide, oxide or water for HF, to give W(VI) with 3 × fluoride, at a net charge of −2", "ligand": {"name": "fluoride", "as_a_neutral_molecule": "HF", "SMILES_without_its_movable_protons,_and_with_its_donors_numbered": "[F-:1]"}, "about": "An equilibrium in water at 25 °C and infinite dilution, of the sort that decides what wet etches, cleans and polishes dissolve and keep in solution. A complex here has one central atom, and is given in its lowest form found, with whatever number of bound waters that has. Ions and ligands are crossed to fill series, so many of these species would really precipitate, polymerise or react further, or form too slowly to be seen, and none of that is considered.", "series": ["Exchange of hydroxide, oxide or water for HF, to give M(VI) with 3 × fluoride, at a net charge of −2", "Exchange of hydroxide, oxide or water for L, with a charge of 0, to give W(VI) with 3 × L, at a net charge of −2", "Exchange of hydroxide, oxide or water for HF, to give W(VI) with n × fluoride, at a net charge of −2", "Exchange of hydroxide, oxide or water for HF, to give W(VI) with 3 × fluoride, at a net charge of q"], "method": {"solvent": "There are two models of the water, both inside a continuum. The fuller one gives each solute 12 explicit outer waters, beyond any that are bound to its centre. The other has no outer waters. The continuum has no hydrogen bonds, and hydrates small or highly charged ions too weakly, so without outer waters a reaction that neutralises charge is often too favourable by many powers of ten.", "structures": "The learned potential OrbMol-v2, with a cheap continuum and corrections from DFT, searched the number of bound waters, the donors, the protons' places, the shape and the conformation. The lowest forms were then relaxed in B3LYP-D4 by PySCF, in C-PCM water with SMD's radii, with def2-SVP on H to F, def2-TZVP on heavier atoms (less the main groups' f functions), and diffuse functions on N, chalcogens and halogens. They were ranked by their free energy in ωB97M-V, the main method, less 8 kJ/mol for each bound water, which is our estimate of its gain from outer waters. The lowest was given outer waters, as were any close second and any likely form with one or two more bound waters, which may last only among outer ones. The lowest of those was then taken, by that method and the potential's vibrations, or by DFT's own where those were in doubt. It's used in every method. The model with no outer waters uses the form from which that cluster was begun, which needn't be its own lowest. Except under its clusters, a species is described below as it is with no outer waters.", "outer_waters": "The learned potential searched about 250 arrangements of the outer waters on that form, and B3LYP-D4 relaxed the whole of the likeliest cluster in which the solute keeps its protons and ligands. Its vibrations are from one-sided differences of DFT's forces, less the potential's estimate of their anharmonic error. A solute X has the chemical potential of X(H₂O)₁₂, less that of (H₂O)₁₂ at a twelfth of the liquid's concentration. One minimum so stands for the liquid's many arrangements. Bound waters may come off as it relaxes, which leaves more than 12 outer ones, and those further ones are subtracted at water's own chemical potential. The solute's conformation isn't searched again among the waters, so it may keep an inner hydrogen bond that they would really open. A free ligand, or an ion with only water's ligands, usually has the mean of two or three independent searches. Any CCSD(T) value with outer waters is ωB97M-V's, plus what CCSD(T) changes in the reaction without them, in which each proton is for this counted as H₃O⁺ less H₂O. There is none if a species has another form among the waters.", "free_energies": "All methods share the terms for nuclear motion: a rigid rotor with B3LYP-D4's unscaled harmonic vibrations, from differences of its forces, with Grimme's free-rotor entropy for modes under about 100 cm⁻¹. Small imaginary wavenumbers, which waters' nearly free turns often give, count as real. The terms include the spin's multiplicity and the symmetry number, which for a complex and its clusters is that of its donors on the nearest ideal polyhedron, halved if it's chiral and its ligand isn't. A linear complex has the whole molecule's, if that is larger. Other forms, conformers and orbital degeneracy aren't counted. Solutes are at 1 mol/L, and water is the pure liquid.", "stand_ins": "So it searched again, with a closed-shell element standing in for the centre, for the forms and outer waters of [WO₂F₂(OH)₂]²⁻, and for the forms and outer waters of [WO₂F₃(OH)]²⁻. DFT relaxed both results with the real element, and the second was taken if it was clearly lower or a new form.", "energies": "Final energies are single points by PySCF, in the def2-TZVPD basis with density fitting, in SMD's continuum of water at 25 °C, with SMD18's radii for Br and I and at least 2 Å for each metal. Elements past Kr have def2's scalar-relativistic core potentials, and there is no other relativity, no spin–orbit coupling and no counterpoise correction. The second continuum is C-PCM, with 1.2 times the van der Waals radii (1.32 Å for H, and at least 2.4 Å for metals) and no surface tensions. The values in a vacuum are on the same structures. There most ions with two or more negative charges don't bind their last electrons, which only the basis holds in. CCSD(T) is a composite estimate of its basis limit in a vacuum, with ωB97M-V's solvation energy added: Hartree–Fock in quadruple zeta, MP2's correlation extrapolated from triple and quadruple zeta (both by PySCF), and Psi4's DLPNO-CCSD(T) less its local MP2 in triple zeta, with its normal cut-offs, but for a tight one on pairs and looser ones on triples. The bases are jun-cc-pV(n+d)Z for H, B to F and Al to Cl, cc-pwCVnZ for the d block, and aug-cc-pwCVnZ less its highest diffuse shell for the heavier p block, with core potentials from Cu on. The d block's outer cores and the heavier p block's d shells are correlated, and other cores are frozen. On 14 small reactions of ours, the local approximation was 0.014 eV (0.6% of their mean size) from canonical CCSD(T) on average, and at most 0.04 eV (3%), and bound every complex a little too weakly. The local approximation can err more for a metal's oxo ions than for other species. On seven such reactions it was within 0.04 eV of canonical CCSD(T) for four, and off by 1.0, 2.2 and 2.3 powers of ten for the rest, the last being for HMnO₄'s pKa with no outer waters, which it puts at −2.0 against the canonical −4.3 (about 50% off).", "water": "With outer waters, a water molecule's chemical potential is the step from (H₂O)₁₂ to (H₂O)₁₃, by the means of about 16 searches of each. Without them, it's that of one molecule in the continuum, at 55.34 mol/L.", "properties": "Charges, spins and Wiberg's bond orders are of ωB97M-V's orbitals in SMD, in intrinsic atomic orbitals that are built on the free atoms' Hartree–Fock orbitals. The frontier levels are that calculation's too, where the lowest empty one is often a diffuse state, and the dipole is about the centre of mass.", "tests": "Of 464 species that were searched again with twice the starts, 13 came out over 14 kJ/mol lower with outer waters, which is 2.5 powers of ten in a constant, and 13 as much higher. The largest fall was 25 kJ/mol. Of 925 searches of outer waters on ions that had several, 1 ended over 25 kJ/mol above their middle one, or the lower of two. Such a stray is left out, but wouldn't be noticed in a complex with a ligand, which nearly always has only one. In 189 reactions with no outer waters, ωB97M-V/def2-QZVPPD was 2.9 kJ/mol from the main method on average (4.2% of their free energies' mean size). In 189 reactions with no outer waters, ωB97M-V by Psi4 was 0.9 kJ/mol from the main method on average (1.3% of their free energies' mean size).", "runs": "The runs below include those on rival forms, whose warnings needn't apply to the forms that are used."}, "doubts": ["Some of these results are doubtful; see the notes after them."], "results": [{"model": "with 12 outer waters", "equation": "[WO₂F₂(OH)₂]²⁻ + HF ⇌ [WO₂F₃(OH)]²⁻ + H₂O", "known_error": "We found too few measured constants of this sort to check it. As a rough guide, this is the check of our binding constants. Against 553 binding constants that were measured, or follow from measured constants, ωB97M-V's values with 12 outer waters were 2.5 powers of ten off on average (50% of their mean size), with a mean error of +1.8.", "scatter": "Independent searches of one solute's outer waters scatter by about 6 kJ/mol, which here is a standard deviation of about 1.5 in the value.", "log₁₀ K of exchange": {"ωB97M-V": 2.4, "PBE0-D3(BJ)": 3.3, "r²SCAN-D4": 1.8, "CCSD(T)": 1.8}, "agreement": "The 4 methods agree in sign, and span 1.5, or 62% of ωB97M-V's value. They share the structures and the model of the water, whose errors aren't in that spread."}, {"model": "with no outer waters", "equation": "[WO₂F₂(OH)₂]²⁻ + HF ⇌ [WO₂F₃(OH)]²⁻ + H₂O", "known_error": "We found too few measured constants of this sort to check it. As a rough guide, this is the check of our binding constants. Against 553 binding constants that were measured, or follow from measured constants, ωB97M-V's values with no outer waters were 9.3 powers of ten off on average (185% of their mean size), with a mean error of +9.3.", "log₁₀ K of exchange": {"ωB97M-V": 9.0, "PBE0-D3(BJ)": 8.8, "r²SCAN-D4": 9.3, "LC-ωPBE-D3(BJ)": 9.4, "CCSD(T)": 8.4}, "agreement": "The 5 methods agree in sign, and span 1.0, or 11% of ωB97M-V's value. They share the structures and the model of the water, whose errors aren't in that spread.", "in_another_continuum": {"ωB97M-V in C-PCM": 9.5}}], "free_energy's_parts_kJ_per_mol": {"ωB97M-V energy in a vacuum": -59.7, "ωB97M-V SMD solvation": 0.9, "B3LYP-D4 nuclear motion, with spin and symmetry": 7.2, "total with no outer waters": -51.6, "ωB97M-V change to the model with outer waters": 37.6, "total with 12 outer waters": -14.0}, "species": [{"species": "[WO₂F₂(OH)₂]²⁻", "spin": "singlet", "coordination_number": 6, "shape": "distorted octahedral", "opposite_each_other": ["F and O", "F and O", "OH and OH"], "bonds_to_the_centre": [{"donor": "F", "B3LYP-D4_lengths_Å": [2.076, 2.077], "ωB97M-V_bond_orders": [0.38, 0.38]}, {"donor": "O", "B3LYP-D4_lengths_Å": [1.761, 1.761], "ωB97M-V_bond_orders": [1.55, 1.55]}, {"donor": "OH", "B3LYP-D4_lengths_Å": [1.991, 1.991], "ωB97M-V_bond_orders": [0.67, 0.67]}], "ωB97M-V_charges_e": {"W": 2.11, "F, on average": -0.71, "O, on average": -0.82, "OH, on average": -0.52}, "most_positive_proton": {"on": "O", "ωB97M-V_charge_e": 0.387, "B3LYP-D4_bond_length_Å": 0.969}, "ωB97M-V_levels_eV": {"highest filled": -9.958, "lowest empty": 1.084}, "ωB97M-V_dipole_D": 1.42, "ωB97M-V_SMD_solvation_energy_kJ_per_mol": -892.2, "CCSD_T1_diagnostic": 0.0216, "B3LYP-D4_zero_point_energy_kJ_per_mol": 93.6, "symmetry_number": 2, "searched": {"relaxations by the learned potential": 528, "constitutions ranked by DFT": 20, "forms that DFT began to relax": 12}, "other_forms": [{"form": "[WO₃F₂]²⁻", "spin": "singlet", "shape": "trigonal bipyramidal", "donors": {"F": 2, "O": 3}, "free_energy_above_it_with_no_outer_waters_kJ_per_mol": {"ωB97M-V": 10.2, "PBE0-D3(BJ)": 3.3, "r²SCAN-D4": 11.0, "LC-ωPBE-D3(BJ)": 9.1}}], "its_clusters_with_outer_waters": [{"hydrogen_bonds_given_to_the_outer_waters": 2, "hydrogen_bonds_taken_from_them": 9, "ωB97M-V_charge_on_them_e": -0.42, "B3LYP-D4_bonds_to_the_centre_Å": {"F": [2.139, 2.155], "O": [1.746, 1.755], "OH": [1.962, 1.964]}, "ωB97M-V_chemical_potential_less_that_with_no_outer_waters_kJ_per_mol": -21.4}]}, {"species": "HF", "spin": "singlet", "most_positive_proton": {"on": "F", "ωB97M-V_charge_e": 0.511, "B3LYP-D4_bond_length_Å": 0.936}, "ωB97M-V_most_negative_donor's_charge_e": -0.51, "ωB97M-V_levels_eV": {"highest filled": -14.327, "lowest empty": 2.126}, "ωB97M-V_dipole_D": 2.17, "ωB97M-V_SMD_solvation_energy_kJ_per_mol": -17.9, "CCSD_T1_diagnostic": 0.01, "B3LYP-D4_zero_point_energy_kJ_per_mol": 23.4, "symmetry_number": 1, "searched": {"relaxations by the learned potential": 88, "constitutions ranked by DFT": 1, "forms that DFT began to relax": 1}, "its_clusters_with_outer_waters": [{"hydrogen_bonds_given_to_the_outer_waters": 1, "hydrogen_bonds_taken_from_them": 2, "ωB97M-V_charge_on_them_e": 0.17, "ωB97M-V_chemical_potential_less_that_with_no_outer_waters_kJ_per_mol": -12.1}, {"hydrogen_bonds_given_to_the_outer_waters": 1, "hydrogen_bonds_taken_from_them": 1, "ωB97M-V_charge_on_them_e": 0.16, "ωB97M-V_chemical_potential_less_that_with_no_outer_waters_kJ_per_mol": -9.1}, {"hydrogen_bonds_given_to_the_outer_waters": 1, "hydrogen_bonds_taken_from_them": 2, "ωB97M-V_charge_on_them_e": 0.17, "ωB97M-V_chemical_potential_less_that_with_no_outer_waters_kJ_per_mol": -8.6}]}, {"species": "[WO₂F₃(OH)]²⁻", "spin": "singlet", "coordination_number": 6, "shape": "distorted octahedral", "opposite_each_other": ["F and O", "F and O", "F and OH"], "bonds_to_the_centre": [{"donor": "F", "B3LYP-D4_lengths_Å": [1.974, 2.056, 2.06], "ωB97M-V_bond_orders": [0.52, 0.4, 0.4]}, {"donor": "O", "B3LYP-D4_lengths_Å": [1.755, 1.761], "ωB97M-V_bond_orders": [1.58, 1.54]}, {"donor": "OH", "B3LYP-D4_lengths_Å": [1.965], "ωB97M-V_bond_orders": [0.71]}], "ωB97M-V_charges_e": {"W": 2.15, "F, on average": -0.68, "OH": -0.49, "O, on average": -0.82}, "most_positive_proton": {"on": "O", "ωB97M-V_charge_e": 0.395, "B3LYP-D4_bond_length_Å": 0.969}, "ωB97M-V_levels_eV": {"highest filled": -10.032, "lowest empty": 1.08}, "ωB97M-V_dipole_D": 2.39, "ωB97M-V_SMD_solvation_energy_kJ_per_mol": -878.4, "CCSD_T1_diagnostic": 0.0214, "B3LYP-D4_zero_point_energy_kJ_per_mol": 63.9, "symmetry_number": 1, "searched": {"relaxations by the learned potential": 704, "constitutions ranked by DFT": 14, "forms that DFT began to relax": 15}, "B3LYP-D4_harmonic_wavenumbers_cm⁻¹": "142 169 182 231 243 256 288 291 324 367 398 421 499 571 750 835 923 3794", "B3LYP-D4_atoms_Å": "W 0.000 0.000 0.000; F 2.018 -0.215 0.355; F 0.328 -1.718 -0.916; F 0.795 0.818 -1.711; O 0.188 1.837 0.673; O -1.615 0.127 -0.691; O -0.345 -0.659 1.590; H 0.379 2.486 -0.022", "its_clusters_with_outer_waters": [{"hydrogen_bonds_given_to_the_outer_waters": 1, "hydrogen_bonds_taken_from_them": 7, "ωB97M-V_charge_on_them_e": -0.34, "B3LYP-D4_bonds_to_the_centre_Å": {"F": [1.992, 2.018, 2.066], "O": [1.767, 1.768], "OH": [1.916]}, "ωB97M-V_chemical_potential_less_that_with_no_outer_waters_kJ_per_mol": -2.8}], "the_first_cluster's_B3LYP-D4_atoms_Å": "W 0.000 0.000 0.000; F 1.987 -0.255 0.507; F 0.193 -1.949 -0.363; F 0.883 0.145 -1.809; O 0.299 1.886 0.153; O -1.603 0.028 -0.747; O -0.422 -0.240 1.700; H 0.491 2.459 -0.646; O 3.853 1.587 -0.094; H 3.155 0.927 0.118; H 3.769 2.279 0.604; O -1.594 3.522 -3.287; H -2.010 2.621 -3.210; H -2.219 4.124 -2.856; O -2.008 -3.421 0.571; H -1.223 -2.973 0.201; H -2.388 -2.752 1.182; O 6.316 0.426 0.172; H 6.393 0.169 1.103; H 5.417 0.839 0.101; O 0.919 0.560 3.936; H 0.305 0.530 4.685; H 0.414 0.178 3.178; O -4.047 0.430 0.338; H -4.010 1.273 0.817; H -3.144 0.323 -0.057; O -2.902 -1.349 2.286; H -2.017 -0.930 2.192; H -3.467 -0.804 1.702; O -2.627 1.026 -3.098; H -2.198 0.634 -2.303; H -3.581 1.047 -2.857; O 3.599 3.531 1.874; H 2.675 3.350 2.193; H 4.170 3.317 2.627; O 0.768 3.453 -1.937; H 0.965 4.355 -1.643; H -0.091 3.521 -2.431; O 1.027 2.991 2.557; H 0.728 2.635 1.686; H 1.010 2.202 3.146; O -5.255 0.958 -2.115; H -5.674 1.831 -2.076; H -4.931 0.790 -1.197"}], "notes_on_the_results": {"doubts": ["[WO₂F₂(OH)₂]²⁻: In a cluster with outer waters: It has an imaginary wavenumber of 114i cm⁻¹, which was counted as real, so it may not be a minimum."]}, "run_times": ["a search by a learned potential (OrbMol-v2, with a cheap continuum), with single points by B3LYP-D4 in C-PCM water in PySCF, 4 runs (2 to 12 atoms): 18 to 93 s each on 8 vCPUs (AMD EPYC).", "relaxation of the likeliest forms by B3LYP-D4 in C-PCM water, in PySCF, 7 runs (2 to 9 atoms): 16 to 322 s each on 4 vCPUs (AMD EPYC, Intel Xeon).", "a search by a learned potential (OrbMol-v2, with a cheap continuum), with single points and forces by B3LYP-D4 in C-PCM water in PySCF, 2 runs (11 to 12 atoms): 96 to 183 s each on 8 vCPUs (Intel Xeon).", "a search by a learned potential (OrbMol-v2, with a cheap continuum and a closed-shell stand-in for the centre), with single points by B3LYP-D4 in C-PCM water in PySCF, 2 runs (11 to 12 atoms): 42 to 79 s each on 8 vCPUs (AMD EPYC, Intel Xeon).", "a search by a learned potential (OrbMol-v2, with a cheap continuum and a closed-shell stand-in for the centre), with single points and forces by B3LYP-D4 in C-PCM water in PySCF, 2 runs (11 to 12 atoms): 156 to 163 s each on 8 vCPUs (AMD EPYC).", "relaxation of the likeliest forms by B3LYP-D4 in C-PCM water, in PySCF, 2 runs (11 to 12 atoms): 73 to 79 s each on 8 vCPUs (AMD EPYC).", "vibrations by B3LYP-D4 in C-PCM water, in PySCF, 5 runs (2 to 9 atoms): 5 to 240 s each on 4 vCPUs (AMD EPYC, Intel Xeon).", "def2-TZVPD single points in PySCF, in four functionals in SMD water, and in ωB97M-V also in C-PCM and a vacuum, 8 runs (2 to 9 atoms): 9 to 290 s each on 4 vCPUs (AMD EPYC).", "a search for forms with more bound waters by a learned potential (OrbMol-v2, with a cheap continuum), with single points by B3LYP-D4 in C-PCM water in PySCF, 2 runs (11 to 12 atoms): 21 to 25 s each on 8 vCPUs (Intel Xeon).", "a search of outer waters by a learned potential (OrbMol-v2, with a cheap continuum), 5 runs (38 to 45 atoms): 374 to 823 s each on 32 vCPUs (AMD EPYC, Intel Xeon).", "relaxation with outer waters by B3LYP-D4 in C-PCM water, in PySCF, 7 runs (38 to 45 atoms): 313 to 1,124 s each on 16 vCPUs (AMD EPYC, Intel Xeon).", "a search of outer waters by a learned potential (OrbMol-v2, with a cheap continuum), with a closed-shell stand-in for the centre, 2 runs (44 to 45 atoms): 598 to 1,345 s each on 32 vCPUs (AMD EPYC, Intel Xeon).", "vibrations with outer waters by B3LYP-D4 in C-PCM water, in PySCF, 6 runs (38 to 45 atoms): 856 to 2,341 s each on 32 vCPUs (AMD EPYC, Intel Xeon).", "def2-TZVPD single points in PySCF, in three functionals in SMD water, 2 runs (44 to 45 atoms): 607 to 1,056 s each on 16 vCPUs (AMD EPYC, Intel Xeon).", "def2-TZVPD single points in PySCF, in three functionals in SMD water, 3 runs (38 atoms): 551 to 857 s each on 8 vCPUs (AMD EPYC, Intel Xeon)."]}